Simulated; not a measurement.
{"series": "Sb in place of the X (X is the site's own atom), at the dangling bond that H168 leaves in a stack of Si₃N₄ on the polar faces of Al₀.₂₅Ga₀.₇₅N, and in stacks of the same bonding, by the channel's share of Al", "what_changes": "the channel's share of Al", "about": "These values are gathered from the members' own records, and the series may have further members that aren't given here. A pair of members is compared in the methods that have both. The methods disagree on it if two put it in opposite orders, each by more than any stated margin, and it's otherwise too close to tell if one is within that margin. Signs are counted likewise. A percentage is null where the mean size is within the margin. Agreement between methods doesn't show that they're right.", "quantities": [{"quantity": "the energy that passivation takes up, in eV, with atoms exchanged with their elements and the Fermi level at mid-gap in the material that each member names", "methods_and_checks": [{"for": ["0%: a dangling bond on Si, backed by three N, with GaN"], "about": "Plane-wave PAW DFT, with waves that fade out about a cutoff of 510 eV and end at 561, the one k-point (¼, ¼, ¼) and 0.01 eV of Gaussian smearing. The meta-GGA r²SCAN and the screened hybrid HSE06 each relaxed all the atoms, at a fixed lattice. The learned potential PET-MAD proposed the forms. Each defect is in its lowest held charge, and a group such as OH is whole unless a note says otherwise. A layer's band edges are calculated apart, in the same functional on a k-mesh, and lined up by the potential at its inner atoms. They are the bulk material's, and lack a thin layer's confinement, though a monolayer's are those of the lone sheet. A crystal's have r²SCAN's shift from spin–orbit coupling, which nothing else has, and a glass's lie in the tails of its bands. Against 10 measured activation energies of H₂'s reaction with dangling bonds and of the H's loss, with zero-point terms, HSE06 was 0.35 eV off on average (16% of their size). That missed our marks, but beat predicting no change between like cases. The others' mean misses were: HISS 0.36 eV (17%), r²SCAN 0.39 eV (18%). At the Si and Ge of a channel, its barriers counted from H₂ in the gas were on average 0.33 eV too low (21%), and its energies to free an H atom 0.48 eV too high (18%). Some of the measured barriers count from H₂ dissolved in the oxide, which could move that first error by 0.1 eV (6%) either way. Those are all in Si, SiGe, SiC or SiO₂, and no other material's, passivant's or step's energy was checked. r²SCAN's anharmonic X–H stretches were on average 2.6% from 12 measured ones, some of them on free surfaces. That failed our check, as it did no better between like cases than predicting no change. Against 10 measured levels of dangling bonds at Si and SiC under SiO₂, HSE06 was 0.58 eV off on average (28% of the gap). That failed our check, as it did no better between like cases than predicting no change. On Si its +1/0 levels were on average 0.31 eV too low (28%), and its 0/−1 levels 0.13 eV too high (12%). On SiC those of a C adatom over a second-layer C, which may not be the measured centre, were 2.01 eV too high (62%). On the hollow site, which was tried afterwards, its +1/0 level was 0.43 eV too low (13%), and its 0/−1 level 0.92 eV too high (28%). Against 46 measured levels of main-group defects in bulk crystals, placed in the middle of such stacks' channels, HSE06 gave a value for 43, and was 0.13 eV off on average (7% of the gap). That missed our marks, but beat predicting no change between like cases. Against 24 measured levels of transition metals placed likewise, HSE06 was 0.18 eV off on average (13% of the gap). That passed our check. Against 9 measured levels in insulators, which are less surely assigned, HSE06 gave a value for 7, and was 0.54 eV off on average (8% of the insulator's calculated gap), mostly too low. That missed our marks, but beat predicting no change between like cases. Against 36 measured valence offsets at insulators, HSE06 was 0.73 eV off on average (36% of their size), mostly too low. That missed our marks, but beat predicting no change between like cases. HSE06's isotropic hyperfine couplings were a median of 22% from 9 measured ones. That missed our marks, but beat predicting no change between like cases. For Si₃N₄ on the polar faces of GaN, the HSE06 barrier for holes from amorphous Si₃N₄ into GaN, at its (0001) face, is 0.10 eV (23%) over the median of 4 laboratories' measurements, which span 1.6 eV. For Si₃N₄ on the polar faces of GaN, the HSE06 barrier for holes from GaN into amorphous Si₃N₄, at its (000-1) face, is 0.51 eV (11% of the latter layer's calculated gap) under the median of 2 laboratories' measurements. At the nitride's K centre (a dangling bond on Si with three N behind it), HSE06 had the neutral's spin on that Si, as measured, at 6 of 6 sites, and the measured negative U at 2 of 6 sites (with no value at 1). The mean of its two levels was 1.22 eV too low (27% of the gap). This is no independent check. "}, {"for": ["25%: a dangling bond on Si, backed by three N, with Al₀.₂₅Ga₀.₇₅N"], "about": "Plane-wave PAW DFT, with waves that fade out about a cutoff of 510 eV and end at 561, the one k-point (¼, ¼, ¼) and 0.01 eV of Gaussian smearing. The meta-GGA r²SCAN and the screened hybrid HSE06 each relaxed all the atoms, at a fixed lattice. The learned potential PET-MAD proposed the forms. Each defect is in its lowest held charge, and a group such as OH is whole unless a note says otherwise. A layer's band edges are calculated apart, in the same functional on a k-mesh, and lined up by the potential at its inner atoms. They are the bulk material's, and lack a thin layer's confinement, though a monolayer's are those of the lone sheet. A crystal's have r²SCAN's shift from spin–orbit coupling, which nothing else has, and a glass's lie in the tails of its bands. Against 10 measured activation energies of H₂'s reaction with dangling bonds and of the H's loss, with zero-point terms, HSE06 was 0.35 eV off on average (16% of their size). That missed our marks, but beat predicting no change between like cases. The others' mean misses were: HISS 0.36 eV (17%), r²SCAN 0.39 eV (18%). At the Si and Ge of a channel, its barriers counted from H₂ in the gas were on average 0.33 eV too low (21%), and its energies to free an H atom 0.48 eV too high (18%). Some of the measured barriers count from H₂ dissolved in the oxide, which could move that first error by 0.1 eV (6%) either way. Those are all in Si, SiGe, SiC or SiO₂, and no other material's, passivant's or step's energy was checked. r²SCAN's anharmonic X–H stretches were on average 2.6% from 12 measured ones, some of them on free surfaces. That failed our check, as it did no better between like cases than predicting no change. Against 10 measured levels of dangling bonds at Si and SiC under SiO₂, HSE06 was 0.58 eV off on average (28% of the gap). That failed our check, as it did no better between like cases than predicting no change. On Si its +1/0 levels were on average 0.31 eV too low (28%), and its 0/−1 levels 0.13 eV too high (12%). On SiC those of a C adatom over a second-layer C, which may not be the measured centre, were 2.01 eV too high (62%). On the hollow site, which was tried afterwards, its +1/0 level was 0.43 eV too low (13%), and its 0/−1 level 0.92 eV too high (28%). Against 46 measured levels of main-group defects in bulk crystals, placed in the middle of such stacks' channels, HSE06 gave a value for 43, and was 0.13 eV off on average (7% of the gap). That missed our marks, but beat predicting no change between like cases. Against 24 measured levels of transition metals placed likewise, HSE06 was 0.18 eV off on average (13% of the gap). That passed our check. Against 9 measured levels in insulators, which are less surely assigned, HSE06 gave a value for 7, and was 0.54 eV off on average (8% of the insulator's calculated gap), mostly too low. That missed our marks, but beat predicting no change between like cases. Against 36 measured valence offsets at insulators, HSE06 was 0.73 eV off on average (36% of their size), mostly too low. That missed our marks, but beat predicting no change between like cases. HSE06's isotropic hyperfine couplings were a median of 22% from 9 measured ones. That missed our marks, but beat predicting no change between like cases. For Si₃N₄ on the polar faces of Al₀.₂₅Ga₀.₇₅N, the HSE06 barrier for holes from Al₀.₂₅Ga₀.₇₅N into amorphous Si₃N₄, at its (0001) face, is 0.83 eV (19% of the latter layer's calculated gap) under one laboratory's measurement. For Si₃N₄ on the polar faces of Al₀.₂₅Ga₀.₇₅N, the HSE06 barrier for electrons from Al₀.₂₅Ga₀.₇₅N into amorphous Si₃N₄, at its (0001) face, is 0.70 eV (94%) over one laboratory's measurement. At the nitride's K centre (a dangling bond on Si with three N behind it), HSE06 had the neutral's spin on that Si, as measured, at 6 of 6 sites, and the measured negative U at 2 of 6 sites (with no value at 1). The mean of its two levels was 1.22 eV too low (27% of the gap). This is no independent check. "}], "members": [{"note": "At mid-gap HSE06 has the charge +1 when bare, and 0 with the passivant.", "HSE06": 2.41, "HISS": 2.39, "r²SCAN": 2.13}]}, {"quantity": "the level 0/−1 with the passivant, in eV over the valence edge of the material that each member names", "methods_and_checks": [{"for": ["0%: a dangling bond on Si, backed by three N, with GaN"], "about": "Plane-wave PAW DFT, with waves that fade out about a cutoff of 510 eV and end at 561, the one k-point (¼, ¼, ¼) and 0.01 eV of Gaussian smearing. The meta-GGA r²SCAN and the screened hybrid HSE06 each relaxed all the atoms, at a fixed lattice. The learned potential PET-MAD proposed the forms. Each defect is in its lowest held charge, and a group such as OH is whole unless a note says otherwise. A layer's band edges are calculated apart, in the same functional on a k-mesh, and lined up by the potential at its inner atoms. They are the bulk material's, and lack a thin layer's confinement, though a monolayer's are those of the lone sheet. A crystal's have r²SCAN's shift from spin–orbit coupling, which nothing else has, and a glass's lie in the tails of its bands. Against 10 measured activation energies of H₂'s reaction with dangling bonds and of the H's loss, with zero-point terms, HSE06 was 0.35 eV off on average (16% of their size). That missed our marks, but beat predicting no change between like cases. The others' mean misses were: HISS 0.36 eV (17%), r²SCAN 0.39 eV (18%). At the Si and Ge of a channel, its barriers counted from H₂ in the gas were on average 0.33 eV too low (21%), and its energies to free an H atom 0.48 eV too high (18%). Some of the measured barriers count from H₂ dissolved in the oxide, which could move that first error by 0.1 eV (6%) either way. Those are all in Si, SiGe, SiC or SiO₂, and no other material's, passivant's or step's energy was checked. r²SCAN's anharmonic X–H stretches were on average 2.6% from 12 measured ones, some of them on free surfaces. That failed our check, as it did no better between like cases than predicting no change. Against 10 measured levels of dangling bonds at Si and SiC under SiO₂, HSE06 was 0.58 eV off on average (28% of the gap). That failed our check, as it did no better between like cases than predicting no change. On Si its +1/0 levels were on average 0.31 eV too low (28%), and its 0/−1 levels 0.13 eV too high (12%). On SiC those of a C adatom over a second-layer C, which may not be the measured centre, were 2.01 eV too high (62%). On the hollow site, which was tried afterwards, its +1/0 level was 0.43 eV too low (13%), and its 0/−1 level 0.92 eV too high (28%). Against 46 measured levels of main-group defects in bulk crystals, placed in the middle of such stacks' channels, HSE06 gave a value for 43, and was 0.13 eV off on average (7% of the gap). That missed our marks, but beat predicting no change between like cases. Against 24 measured levels of transition metals placed likewise, HSE06 was 0.18 eV off on average (13% of the gap). That passed our check. Against 9 measured levels in insulators, which are less surely assigned, HSE06 gave a value for 7, and was 0.54 eV off on average (8% of the insulator's calculated gap), mostly too low. That missed our marks, but beat predicting no change between like cases. Against 36 measured valence offsets at insulators, HSE06 was 0.73 eV off on average (36% of their size), mostly too low. That missed our marks, but beat predicting no change between like cases. HSE06's isotropic hyperfine couplings were a median of 22% from 9 measured ones. That missed our marks, but beat predicting no change between like cases. For Si₃N₄ on the polar faces of GaN, the HSE06 barrier for holes from amorphous Si₃N₄ into GaN, at its (0001) face, is 0.10 eV (23%) over the median of 4 laboratories' measurements, which span 1.6 eV. For Si₃N₄ on the polar faces of GaN, the HSE06 barrier for holes from GaN into amorphous Si₃N₄, at its (000-1) face, is 0.51 eV (11% of the latter layer's calculated gap) under the median of 2 laboratories' measurements. At the nitride's K centre (a dangling bond on Si with three N behind it), HSE06 had the neutral's spin on that Si, as measured, at 6 of 6 sites, and the measured negative U at 2 of 6 sites (with no value at 1). The mean of its two levels was 1.22 eV too low (27% of the gap). This is no independent check. "}, {"for": ["25%: a dangling bond on Si, backed by three N, with Al₀.₂₅Ga₀.₇₅N"], "about": "Plane-wave PAW DFT, with waves that fade out about a cutoff of 510 eV and end at 561, the one k-point (¼, ¼, ¼) and 0.01 eV of Gaussian smearing. The meta-GGA r²SCAN and the screened hybrid HSE06 each relaxed all the atoms, at a fixed lattice. The learned potential PET-MAD proposed the forms. Each defect is in its lowest held charge, and a group such as OH is whole unless a note says otherwise. A layer's band edges are calculated apart, in the same functional on a k-mesh, and lined up by the potential at its inner atoms. They are the bulk material's, and lack a thin layer's confinement, though a monolayer's are those of the lone sheet. A crystal's have r²SCAN's shift from spin–orbit coupling, which nothing else has, and a glass's lie in the tails of its bands. Against 10 measured activation energies of H₂'s reaction with dangling bonds and of the H's loss, with zero-point terms, HSE06 was 0.35 eV off on average (16% of their size). That missed our marks, but beat predicting no change between like cases. The others' mean misses were: HISS 0.36 eV (17%), r²SCAN 0.39 eV (18%). At the Si and Ge of a channel, its barriers counted from H₂ in the gas were on average 0.33 eV too low (21%), and its energies to free an H atom 0.48 eV too high (18%). Some of the measured barriers count from H₂ dissolved in the oxide, which could move that first error by 0.1 eV (6%) either way. Those are all in Si, SiGe, SiC or SiO₂, and no other material's, passivant's or step's energy was checked. r²SCAN's anharmonic X–H stretches were on average 2.6% from 12 measured ones, some of them on free surfaces. That failed our check, as it did no better between like cases than predicting no change. Against 10 measured levels of dangling bonds at Si and SiC under SiO₂, HSE06 was 0.58 eV off on average (28% of the gap). That failed our check, as it did no better between like cases than predicting no change. On Si its +1/0 levels were on average 0.31 eV too low (28%), and its 0/−1 levels 0.13 eV too high (12%). On SiC those of a C adatom over a second-layer C, which may not be the measured centre, were 2.01 eV too high (62%). On the hollow site, which was tried afterwards, its +1/0 level was 0.43 eV too low (13%), and its 0/−1 level 0.92 eV too high (28%). Against 46 measured levels of main-group defects in bulk crystals, placed in the middle of such stacks' channels, HSE06 gave a value for 43, and was 0.13 eV off on average (7% of the gap). That missed our marks, but beat predicting no change between like cases. Against 24 measured levels of transition metals placed likewise, HSE06 was 0.18 eV off on average (13% of the gap). That passed our check. Against 9 measured levels in insulators, which are less surely assigned, HSE06 gave a value for 7, and was 0.54 eV off on average (8% of the insulator's calculated gap), mostly too low. That missed our marks, but beat predicting no change between like cases. Against 36 measured valence offsets at insulators, HSE06 was 0.73 eV off on average (36% of their size), mostly too low. That missed our marks, but beat predicting no change between like cases. HSE06's isotropic hyperfine couplings were a median of 22% from 9 measured ones. That missed our marks, but beat predicting no change between like cases. For Si₃N₄ on the polar faces of Al₀.₂₅Ga₀.₇₅N, the HSE06 barrier for holes from Al₀.₂₅Ga₀.₇₅N into amorphous Si₃N₄, at its (0001) face, is 0.83 eV (19% of the latter layer's calculated gap) under one laboratory's measurement. For Si₃N₄ on the polar faces of Al₀.₂₅Ga₀.₇₅N, the HSE06 barrier for electrons from Al₀.₂₅Ga₀.₇₅N into amorphous Si₃N₄, at its (0001) face, is 0.70 eV (94%) over one laboratory's measurement. At the nitride's K centre (a dangling bond on Si with three N behind it), HSE06 had the neutral's spin on that Si, as measured, at 6 of 6 sites, and the measured negative U at 2 of 6 sites (with no value at 1). The mean of its two levels was 1.22 eV too low (27% of the gap). This is no independent check. "}], "members": [{"note": "In HSE06 these two charges are never the lowest together.", "HSE06": 4.22, "HISS": 4.72, "TASK": 3.97, "r²SCAN": 3.6}]}, {"quantity": "the level 0/−2 with the passivant, in eV over the valence edge of the material that each member names", "methods_and_checks": [{"for": ["0%: a dangling bond on Si, backed by three N, with GaN"], "about": "Plane-wave PAW DFT, with waves that fade out about a cutoff of 510 eV and end at 561, the one k-point (¼, ¼, ¼) and 0.01 eV of Gaussian smearing. The meta-GGA r²SCAN and the screened hybrid HSE06 each relaxed all the atoms, at a fixed lattice. The learned potential PET-MAD proposed the forms. Each defect is in its lowest held charge, and a group such as OH is whole unless a note says otherwise. A layer's band edges are calculated apart, in the same functional on a k-mesh, and lined up by the potential at its inner atoms. They are the bulk material's, and lack a thin layer's confinement, though a monolayer's are those of the lone sheet. A crystal's have r²SCAN's shift from spin–orbit coupling, which nothing else has, and a glass's lie in the tails of its bands. Against 10 measured activation energies of H₂'s reaction with dangling bonds and of the H's loss, with zero-point terms, HSE06 was 0.35 eV off on average (16% of their size). That missed our marks, but beat predicting no change between like cases. The others' mean misses were: HISS 0.36 eV (17%), r²SCAN 0.39 eV (18%). At the Si and Ge of a channel, its barriers counted from H₂ in the gas were on average 0.33 eV too low (21%), and its energies to free an H atom 0.48 eV too high (18%). Some of the measured barriers count from H₂ dissolved in the oxide, which could move that first error by 0.1 eV (6%) either way. Those are all in Si, SiGe, SiC or SiO₂, and no other material's, passivant's or step's energy was checked. r²SCAN's anharmonic X–H stretches were on average 2.6% from 12 measured ones, some of them on free surfaces. That failed our check, as it did no better between like cases than predicting no change. Against 10 measured levels of dangling bonds at Si and SiC under SiO₂, HSE06 was 0.58 eV off on average (28% of the gap). That failed our check, as it did no better between like cases than predicting no change. On Si its +1/0 levels were on average 0.31 eV too low (28%), and its 0/−1 levels 0.13 eV too high (12%). On SiC those of a C adatom over a second-layer C, which may not be the measured centre, were 2.01 eV too high (62%). On the hollow site, which was tried afterwards, its +1/0 level was 0.43 eV too low (13%), and its 0/−1 level 0.92 eV too high (28%). Against 46 measured levels of main-group defects in bulk crystals, placed in the middle of such stacks' channels, HSE06 gave a value for 43, and was 0.13 eV off on average (7% of the gap). That missed our marks, but beat predicting no change between like cases. Against 24 measured levels of transition metals placed likewise, HSE06 was 0.18 eV off on average (13% of the gap). That passed our check. Against 9 measured levels in insulators, which are less surely assigned, HSE06 gave a value for 7, and was 0.54 eV off on average (8% of the insulator's calculated gap), mostly too low. That missed our marks, but beat predicting no change between like cases. Against 36 measured valence offsets at insulators, HSE06 was 0.73 eV off on average (36% of their size), mostly too low. That missed our marks, but beat predicting no change between like cases. HSE06's isotropic hyperfine couplings were a median of 22% from 9 measured ones. That missed our marks, but beat predicting no change between like cases. For Si₃N₄ on the polar faces of GaN, the HSE06 barrier for holes from amorphous Si₃N₄ into GaN, at its (0001) face, is 0.10 eV (23%) over the median of 4 laboratories' measurements, which span 1.6 eV. For Si₃N₄ on the polar faces of GaN, the HSE06 barrier for holes from GaN into amorphous Si₃N₄, at its (000-1) face, is 0.51 eV (11% of the latter layer's calculated gap) under the median of 2 laboratories' measurements. At the nitride's K centre (a dangling bond on Si with three N behind it), HSE06 had the neutral's spin on that Si, as measured, at 6 of 6 sites, and the measured negative U at 2 of 6 sites (with no value at 1). The mean of its two levels was 1.22 eV too low (27% of the gap). This is no independent check. "}, {"for": ["25%: a dangling bond on Si, backed by three N, with Al₀.₂₅Ga₀.₇₅N"], "about": "Plane-wave PAW DFT, with waves that fade out about a cutoff of 510 eV and end at 561, the one k-point (¼, ¼, ¼) and 0.01 eV of Gaussian smearing. The meta-GGA r²SCAN and the screened hybrid HSE06 each relaxed all the atoms, at a fixed lattice. The learned potential PET-MAD proposed the forms. Each defect is in its lowest held charge, and a group such as OH is whole unless a note says otherwise. A layer's band edges are calculated apart, in the same functional on a k-mesh, and lined up by the potential at its inner atoms. They are the bulk material's, and lack a thin layer's confinement, though a monolayer's are those of the lone sheet. A crystal's have r²SCAN's shift from spin–orbit coupling, which nothing else has, and a glass's lie in the tails of its bands. Against 10 measured activation energies of H₂'s reaction with dangling bonds and of the H's loss, with zero-point terms, HSE06 was 0.35 eV off on average (16% of their size). That missed our marks, but beat predicting no change between like cases. The others' mean misses were: HISS 0.36 eV (17%), r²SCAN 0.39 eV (18%). At the Si and Ge of a channel, its barriers counted from H₂ in the gas were on average 0.33 eV too low (21%), and its energies to free an H atom 0.48 eV too high (18%). Some of the measured barriers count from H₂ dissolved in the oxide, which could move that first error by 0.1 eV (6%) either way. Those are all in Si, SiGe, SiC or SiO₂, and no other material's, passivant's or step's energy was checked. r²SCAN's anharmonic X–H stretches were on average 2.6% from 12 measured ones, some of them on free surfaces. That failed our check, as it did no better between like cases than predicting no change. Against 10 measured levels of dangling bonds at Si and SiC under SiO₂, HSE06 was 0.58 eV off on average (28% of the gap). That failed our check, as it did no better between like cases than predicting no change. On Si its +1/0 levels were on average 0.31 eV too low (28%), and its 0/−1 levels 0.13 eV too high (12%). On SiC those of a C adatom over a second-layer C, which may not be the measured centre, were 2.01 eV too high (62%). On the hollow site, which was tried afterwards, its +1/0 level was 0.43 eV too low (13%), and its 0/−1 level 0.92 eV too high (28%). Against 46 measured levels of main-group defects in bulk crystals, placed in the middle of such stacks' channels, HSE06 gave a value for 43, and was 0.13 eV off on average (7% of the gap). That missed our marks, but beat predicting no change between like cases. Against 24 measured levels of transition metals placed likewise, HSE06 was 0.18 eV off on average (13% of the gap). That passed our check. Against 9 measured levels in insulators, which are less surely assigned, HSE06 gave a value for 7, and was 0.54 eV off on average (8% of the insulator's calculated gap), mostly too low. That missed our marks, but beat predicting no change between like cases. Against 36 measured valence offsets at insulators, HSE06 was 0.73 eV off on average (36% of their size), mostly too low. That missed our marks, but beat predicting no change between like cases. HSE06's isotropic hyperfine couplings were a median of 22% from 9 measured ones. That missed our marks, but beat predicting no change between like cases. For Si₃N₄ on the polar faces of Al₀.₂₅Ga₀.₇₅N, the HSE06 barrier for holes from Al₀.₂₅Ga₀.₇₅N into amorphous Si₃N₄, at its (0001) face, is 0.83 eV (19% of the latter layer's calculated gap) under one laboratory's measurement. For Si₃N₄ on the polar faces of Al₀.₂₅Ga₀.₇₅N, the HSE06 barrier for electrons from Al₀.₂₅Ga₀.₇₅N into amorphous Si₃N₄, at its (0001) face, is 0.70 eV (94%) over one laboratory's measurement. At the nitride's K centre (a dangling bond on Si with three N behind it), HSE06 had the neutral's spin on that Si, as measured, at 6 of 6 sites, and the measured negative U at 2 of 6 sites (with no value at 1). The mean of its two levels was 1.22 eV too low (27% of the gap). This is no independent check. "}], "members": [{"HSE06": 4.14, "HISS": 4.65, "TASK": 3.88, "r²SCAN": 3.55}]}, {"quantity": "the level −1/−2 with the passivant, in eV over the valence edge of the material that each member names", "methods_and_checks": [{"for": ["0%: a dangling bond on Si, backed by three N, with GaN"], "about": "Plane-wave PAW DFT, with waves that fade out about a cutoff of 510 eV and end at 561, the one k-point (¼, ¼, ¼) and 0.01 eV of Gaussian smearing. The meta-GGA r²SCAN and the screened hybrid HSE06 each relaxed all the atoms, at a fixed lattice. The learned potential PET-MAD proposed the forms. Each defect is in its lowest held charge, and a group such as OH is whole unless a note says otherwise. A layer's band edges are calculated apart, in the same functional on a k-mesh, and lined up by the potential at its inner atoms. They are the bulk material's, and lack a thin layer's confinement, though a monolayer's are those of the lone sheet. A crystal's have r²SCAN's shift from spin–orbit coupling, which nothing else has, and a glass's lie in the tails of its bands. Against 10 measured activation energies of H₂'s reaction with dangling bonds and of the H's loss, with zero-point terms, HSE06 was 0.35 eV off on average (16% of their size). That missed our marks, but beat predicting no change between like cases. The others' mean misses were: HISS 0.36 eV (17%), r²SCAN 0.39 eV (18%). At the Si and Ge of a channel, its barriers counted from H₂ in the gas were on average 0.33 eV too low (21%), and its energies to free an H atom 0.48 eV too high (18%). Some of the measured barriers count from H₂ dissolved in the oxide, which could move that first error by 0.1 eV (6%) either way. Those are all in Si, SiGe, SiC or SiO₂, and no other material's, passivant's or step's energy was checked. r²SCAN's anharmonic X–H stretches were on average 2.6% from 12 measured ones, some of them on free surfaces. That failed our check, as it did no better between like cases than predicting no change. Against 10 measured levels of dangling bonds at Si and SiC under SiO₂, HSE06 was 0.58 eV off on average (28% of the gap). That failed our check, as it did no better between like cases than predicting no change. On Si its +1/0 levels were on average 0.31 eV too low (28%), and its 0/−1 levels 0.13 eV too high (12%). On SiC those of a C adatom over a second-layer C, which may not be the measured centre, were 2.01 eV too high (62%). On the hollow site, which was tried afterwards, its +1/0 level was 0.43 eV too low (13%), and its 0/−1 level 0.92 eV too high (28%). Against 46 measured levels of main-group defects in bulk crystals, placed in the middle of such stacks' channels, HSE06 gave a value for 43, and was 0.13 eV off on average (7% of the gap). That missed our marks, but beat predicting no change between like cases. Against 24 measured levels of transition metals placed likewise, HSE06 was 0.18 eV off on average (13% of the gap). That passed our check. Against 9 measured levels in insulators, which are less surely assigned, HSE06 gave a value for 7, and was 0.54 eV off on average (8% of the insulator's calculated gap), mostly too low. That missed our marks, but beat predicting no change between like cases. Against 36 measured valence offsets at insulators, HSE06 was 0.73 eV off on average (36% of their size), mostly too low. That missed our marks, but beat predicting no change between like cases. HSE06's isotropic hyperfine couplings were a median of 22% from 9 measured ones. That missed our marks, but beat predicting no change between like cases. For Si₃N₄ on the polar faces of GaN, the HSE06 barrier for holes from amorphous Si₃N₄ into GaN, at its (0001) face, is 0.10 eV (23%) over the median of 4 laboratories' measurements, which span 1.6 eV. For Si₃N₄ on the polar faces of GaN, the HSE06 barrier for holes from GaN into amorphous Si₃N₄, at its (000-1) face, is 0.51 eV (11% of the latter layer's calculated gap) under the median of 2 laboratories' measurements. At the nitride's K centre (a dangling bond on Si with three N behind it), HSE06 had the neutral's spin on that Si, as measured, at 6 of 6 sites, and the measured negative U at 2 of 6 sites (with no value at 1). The mean of its two levels was 1.22 eV too low (27% of the gap). This is no independent check. "}, {"for": ["25%: a dangling bond on Si, backed by three N, with Al₀.₂₅Ga₀.₇₅N"], "about": "Plane-wave PAW DFT, with waves that fade out about a cutoff of 510 eV and end at 561, the one k-point (¼, ¼, ¼) and 0.01 eV of Gaussian smearing. The meta-GGA r²SCAN and the screened hybrid HSE06 each relaxed all the atoms, at a fixed lattice. The learned potential PET-MAD proposed the forms. Each defect is in its lowest held charge, and a group such as OH is whole unless a note says otherwise. A layer's band edges are calculated apart, in the same functional on a k-mesh, and lined up by the potential at its inner atoms. They are the bulk material's, and lack a thin layer's confinement, though a monolayer's are those of the lone sheet. A crystal's have r²SCAN's shift from spin–orbit coupling, which nothing else has, and a glass's lie in the tails of its bands. Against 10 measured activation energies of H₂'s reaction with dangling bonds and of the H's loss, with zero-point terms, HSE06 was 0.35 eV off on average (16% of their size). That missed our marks, but beat predicting no change between like cases. The others' mean misses were: HISS 0.36 eV (17%), r²SCAN 0.39 eV (18%). At the Si and Ge of a channel, its barriers counted from H₂ in the gas were on average 0.33 eV too low (21%), and its energies to free an H atom 0.48 eV too high (18%). Some of the measured barriers count from H₂ dissolved in the oxide, which could move that first error by 0.1 eV (6%) either way. Those are all in Si, SiGe, SiC or SiO₂, and no other material's, passivant's or step's energy was checked. r²SCAN's anharmonic X–H stretches were on average 2.6% from 12 measured ones, some of them on free surfaces. That failed our check, as it did no better between like cases than predicting no change. Against 10 measured levels of dangling bonds at Si and SiC under SiO₂, HSE06 was 0.58 eV off on average (28% of the gap). That failed our check, as it did no better between like cases than predicting no change. On Si its +1/0 levels were on average 0.31 eV too low (28%), and its 0/−1 levels 0.13 eV too high (12%). On SiC those of a C adatom over a second-layer C, which may not be the measured centre, were 2.01 eV too high (62%). On the hollow site, which was tried afterwards, its +1/0 level was 0.43 eV too low (13%), and its 0/−1 level 0.92 eV too high (28%). Against 46 measured levels of main-group defects in bulk crystals, placed in the middle of such stacks' channels, HSE06 gave a value for 43, and was 0.13 eV off on average (7% of the gap). That missed our marks, but beat predicting no change between like cases. Against 24 measured levels of transition metals placed likewise, HSE06 was 0.18 eV off on average (13% of the gap). That passed our check. Against 9 measured levels in insulators, which are less surely assigned, HSE06 gave a value for 7, and was 0.54 eV off on average (8% of the insulator's calculated gap), mostly too low. That missed our marks, but beat predicting no change between like cases. Against 36 measured valence offsets at insulators, HSE06 was 0.73 eV off on average (36% of their size), mostly too low. That missed our marks, but beat predicting no change between like cases. HSE06's isotropic hyperfine couplings were a median of 22% from 9 measured ones. That missed our marks, but beat predicting no change between like cases. For Si₃N₄ on the polar faces of Al₀.₂₅Ga₀.₇₅N, the HSE06 barrier for holes from Al₀.₂₅Ga₀.₇₅N into amorphous Si₃N₄, at its (0001) face, is 0.83 eV (19% of the latter layer's calculated gap) under one laboratory's measurement. For Si₃N₄ on the polar faces of Al₀.₂₅Ga₀.₇₅N, the HSE06 barrier for electrons from Al₀.₂₅Ga₀.₇₅N into amorphous Si₃N₄, at its (0001) face, is 0.70 eV (94%) over one laboratory's measurement. At the nitride's K centre (a dangling bond on Si with three N behind it), HSE06 had the neutral's spin on that Si, as measured, at 6 of 6 sites, and the measured negative U at 2 of 6 sites (with no value at 1). The mean of its two levels was 1.22 eV too low (27% of the gap). This is no independent check. "}], "members": [{"note": "In HSE06 these two charges are never the lowest together.", "HSE06": 4.05, "HISS": 4.58, "TASK": 3.79, "r²SCAN": 3.5}]}]}